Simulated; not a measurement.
{"material": "amorphous Sb₃₅Ge₁₀Se₅₅", "family": "infrared chalcogenide glasses", "design": {"base": "Se", "second": "Ge", "second_percent": 10, "third": "Sb", "third_percent": 35, "fourth": null, "fourth_percent": 0}, "nominal_atomic_percent": {"Ge": 10.0, "Sb": 35.0, "Se": 55.0}, "method": "One cell of this glass, which learned potentials quenched from the melt and DFT then relaxed. One cell's values scatter about the glass's. The melts were cooled under a load, which was chosen to bring six trial glasses near their measured densities. So fast a quench leaves more disorder than a real glass has, and the composition may really crystallise or unmix. VASP then calculated the cells in r²SCAN+rVV10 at one k-point, without spin. A cell counts as relaxed if no force is over 0.15 eV/Å. A learned potential proposes how the ions follow a strain or a field, and directions in which it slides are pinned. That can leave one cell's modulus a fifth too high. The moduli are Voigt's averages, an upper bound. Neighbours are counted within 0.4 Å of the sum of their covalent radii but not across four-membered rings, and their means are over the atoms. The mean bond length averages each kind of bond's median. The formation energy is from the elements' crystals and molecules, whose runs had their own cutoff and k-meshes, with no correction. The electrons' responses are plain r²SCAN's. The spectrum is of independent electrons on a finer mesh, with the empty bands raised by HSE06's shift. Tauc's line is fitted where α is 100,000 to 400,000 per cm. The index is at 1550 nm, from that spectrum alone. The index leaves out the defects' absorption, below the Tauc gap or under 0.25 eV in r²SCAN. A nearly gapless cell's index can be a fifth from the others'.", "check_against_measurements": {"summary": "Against measurements on chalcogenide films and glasses, this method's mean error, and its root-mean-square error in a change, were: density 3% low and 4% (32 cases, and 1 with no value); Young's modulus 14% low and 20% (32 cases); index 7% high and 11% (18 cases); dielectric constant κ 4% high and 24% (8 cases, and 2 with no value); Tauc gap 22% low and 29% (27 cases). Over amorphous materials of all sorts, they were 1% high and 2% for 50 bond lengths, and 1% high and 13% for 53 coordination numbers. Between like materials the Tauc gap did no better than predicting no change. There were too few cases to judge dielectric constant κ. No formation energy or thermal conductivity was compared.", "properties": {"density": {"bar": "met", "least_change_taken_as_resolved": "10%"}, "Young's modulus": {"bar": "missed, with an error in a change of 20%, against a bar of 13% and 44% for predicting no change", "least_change_taken_as_resolved": "22%"}, "refractive index": {"bar": "missed, with an error in a change of 11%, against a bar of 3.5% and 22% for predicting no change", "least_change_taken_as_resolved": "13%"}, "mean bond length": {"bar": "missed, with an error in a change of 2.7% among films, against a bar of 2% and 22% for predicting no change", "least_change_taken_as_resolved": "4%"}, "mean coordination number": {"bar": "missed, with an error in a change of 13% (15% among films), against a bar of 10% and 69% for predicting no change", "least_change_taken_as_resolved": "17%"}}, "failed": {"Tauc gap, between like materials": "an error in a change of 29%, against a bar of 9% and 24% for predicting no change"}}, "atoms_in_the_cell": {"Ge": 10, "Sb": 34, "Se": 54}, "density_g_per_cm3": 5.062, "youngs_modulus_gpa": 20.443, "mean_coordination": 2.633, "mean_bond_length_angstrom": 2.594, "formation_energy_ev_per_atom": -0.16, "bulk_modulus_gpa": 15.418, "shear_modulus_gpa": 7.992, "failures": [], "structure_from_the_learned_potential": {"cubic_cell_side_angstrom": 14.3, "positions_angstrom": {"Ge": [[3.409, 10.076, 14.296], [0.49, 3.614, 4.172], [3.557, 8.501, 3.528], [2.533, 0.637, 10.219], [7.953, 3.42, 5.323], [10.378, 7.281, 1.018], [9.039, 1.619, 2.282], [12.296, 8.256, 8.059], [1.084, 12.374, 12.39], [12.87, 5.49, 9.734]], "Sb": [[8.051, 5.076, 9.386], [13.735, 2.878, 0.998], [11.066, 1.541, 5.507], [5.709, 10.972, 11.14], [0.857, 2.439, 11.275], [0.529, 8.524, 10.421], [12.414, 12.776, 1.602], [1.634, 10.429, 6.681], [9.937, 2.761, 9.189], [8.973, 9.144, 6.625], [10.197, 5.393, 12.297], [4.456, 4.522, 2.127], [11.843, 13.225, 11.794], [6.508, 7.36, 14.09], [7.905, 2.748, 0.1], [5.417, 13.7, 5.392], [11.94, 9.306, 12.834], [8.542, 12.514, 9.075], [1.712, 12.54, 3.313], [0.114, 3.144, 6.833], [3.245, 2.756, 0.122], [5.536, 5.302, 6.634], [14.198, 0.308, 7.461], [6.569, 11.19, 4.535], [5.579, 0.744, 8.73], [5.426, 13.287, 1.245], [7.946, 12.398, 2.283], [12.8, 11.693, 5.18], [7.181, 8.681, 2.265], [1.656, 7.07, 2.3], [2.579, 5.689, 12.074], [7.041, 8.487, 10.398], [9.77, 0.825, 12.644], [3.622, 7.651, 8.736]], "Se": [[12.437, 8.459, 0.94], [2.74, 12.711, 5.772], [13.336, 1.521, 9.675], [12.9, 4.392, 2.932], [0.351, 10.334, 3.747], [9.318, 7.435, 3.107], [3.062, 1.153, 7.954], [4.384, 0.325, 3.198], [1.401, 12.792, 10.07], [11.638, 14.039, 7.353], [8.03, 12.102, 11.621], [5.643, 3.128, 5.022], [1.673, 4.504, 9.881], [6.024, 12.338, 8.38], [1.296, 1.941, 2.611], [6.08, 8.155, 7.983], [9.616, 3.548, 3.637], [13.02, 10.11, 9.377], [5.923, 1.136, 14.08], [9.208, 9.898, 9.142], [7.698, 4.794, 12.014], [0.28, 10.107, 12.792], [4.71, 0.331, 11.11], [8.732, 1.714, 6.85], [5.641, 7.3, 3.852], [4.362, 3.86, 12.338], [10.766, 6.855, 9.139], [10.927, 11.763, 13.851], [3.986, 10.634, 2.469], [8.225, 0.1, 3.936], [14.252, 6.908, 8.033], [4.373, 7.653, 11.225], [8.115, 5.585, 6.263], [6.938, 4.796, 1.455], [10.978, 11.545, 3.326], [8.798, 11.612, 5.925], [8.306, 1.116, 10.389], [13.376, 6.854, 11.866], [11.178, 0.842, 1.354], [2.992, 12.545, 13.77], [11.218, 2.916, 11.942], [11.917, 3.764, 6.595], [5.877, 10.114, 13.725], [1.985, 5.508, 4.345], [10.622, 4.956, 0.516], [3.532, 8.935, 5.86], [13.887, 14.093, 13.162], [13.815, 13.916, 4.219], [9.165, 8.181, 13.47], [2.921, 10.162, 8.991], [3.771, 6.638, 0.649], [11.506, 8.796, 5.902], [1.193, 4.592, 0.128], [5.675, 4.05, 8.926]]}}, "structure_relaxed_by_dft": {"cubic_cell_side_angstrom": 14.415, "positions_angstrom": {"Ge": [[3.429, 10.193, 14.276], [0.428, 4.124, 4.684], [3.582, 8.419, 3.388], [2.702, 0.615, 10.138], [7.988, 3.313, 5.352], [10.504, 7.443, 0.955], [9.44, 1.31, 2.405], [12.412, 8.376, 8.208], [1.184, 12.554, 12.355], [13.001, 5.696, 10.037]], "Sb": [[8.206, 5.021, 9.404], [0.087, 2.071, 1.817], [11.262, 1.818, 5.274], [5.635, 11.074, 11.235], [1.043, 2.444, 11.251], [0.517, 8.867, 10.661], [12.608, 13.117, 1.429], [1.432, 10.187, 6.454], [10.095, 2.69, 9.083], [9.047, 9.086, 6.648], [10.336, 5.354, 12.393], [3.738, 5.0, 2.322], [12.03, 13.45, 11.817], [6.668, 6.501, 14.364], [8.161, 2.715, 0.413], [5.569, 13.706, 5.338], [11.822, 9.462, 12.91], [8.615, 12.512, 9.161], [1.826, 12.536, 3.372], [14.343, 3.451, 7.208], [3.117, 2.912, 0.418], [5.493, 5.099, 6.716], [14.379, 0.539, 7.377], [6.489, 11.08, 4.458], [5.818, 0.751, 8.765], [5.484, 13.445, 1.17], [7.898, 12.565, 2.398], [12.93, 12.107, 5.097], [7.17, 8.568, 1.976], [1.564, 6.952, 2.32], [2.587, 5.708, 12.294], [6.944, 8.553, 10.465], [10.051, 1.025, 12.681], [3.549, 7.579, 8.668]], "Se": [[12.464, 8.782, 0.926], [2.55, 12.493, 5.894], [13.542, 1.525, 9.73], [12.983, 3.598, 3.242], [0.184, 10.449, 3.687], [9.372, 7.614, 3.026], [3.342, 1.061, 7.882], [4.26, 0.13, 3.215], [1.564, 12.874, 10.023], [11.888, 14.302, 7.189], [8.011, 12.095, 11.672], [5.682, 2.952, 5.127], [1.817, 4.604, 9.94], [6.156, 12.449, 8.353], [2.17, 2.861, 3.683], [6.027, 8.101, 8.042], [9.624, 3.552, 3.647], [13.057, 10.284, 9.485], [6.225, 1.095, 14.2], [9.077, 9.82, 9.227], [7.942, 4.432, 11.985], [0.243, 10.421, 12.893], [4.846, 0.396, 11.137], [8.944, 1.651, 6.827], [5.74, 7.359, 3.804], [4.142, 3.679, 12.585], [10.886, 6.961, 9.288], [11.008, 12.128, 13.922], [4.001, 10.59, 2.39], [7.878, 0.04, 4.201], [14.348, 6.998, 8.268], [4.079, 7.667, 11.246], [8.037, 5.498, 6.294], [6.836, 4.561, 1.702], [11.044, 12.192, 3.297], [8.785, 11.48, 5.815], [8.533, 1.025, 10.412], [13.414, 7.171, 12.116], [11.731, 1.198, 1.019], [3.049, 12.749, 13.756], [11.531, 3.014, 11.882], [11.861, 3.956, 6.671], [5.867, 10.208, 13.712], [0.712, 6.477, 4.728], [10.811, 5.096, 0.515], [3.555, 8.919, 5.724], [14.112, 14.303, 13.101], [14.162, 14.245, 4.173], [9.357, 8.287, 13.473], [2.809, 10.071, 8.872], [4.106, 6.875, 0.334], [11.625, 9.094, 6.094], [0.699, 3.973, 0.136], [5.803, 4.02, 9.098]]}}, "run_times": ["melt and quench on a learned NEP in LAMMPS, and an anneal on PET-MAD-S 1.6, 6 runs (98 to 102 atoms): 1,357 to 1,708 s each on 4 vCPUs (AMD EPYC).", "r²SCAN+rVV10 relaxation in VASP, 6 runs (98 to 102 atoms): 1,109 to 2,164 s each on 16 vCPUs (AMD EPYC, Intel Xeon).", "r²SCAN response to a field in VASP, 4 runs (98 to 102 atoms): 2,508 to 3,272 s each on 16 vCPUs (AMD EPYC).", "r²SCAN+rVV10 force constants in VASP, 4 runs (98 to 102 atoms): 430 to 660 s each on 16 vCPUs (AMD EPYC, Intel Xeon).", "r²SCAN+rVV10 elastic constants in VASP, 6 runs (98 to 102 atoms): 871 to 1,330 s each on 16 vCPUs (AMD EPYC, Intel Xeon).", "HSE06 levels in VASP, 4 runs (98 to 102 atoms): 202 to 270 s each on 16 vCPUs (AMD EPYC).", "r²SCAN optical spectrum in VASP, 4 runs (98 to 102 atoms): 372 to 580 s each on 16 vCPUs (AMD EPYC, Intel Xeon)."]}